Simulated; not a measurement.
{"series": "on α-cristobalite SiO₂(101) with 4.9 single silanols per nm²: first GaMe₃ binds at O–H and loses Me as CH₄; then H₂O replaces the grafted group's Me with OH, releasing CH₄ (twice); and in this step a precursor of Si binds at the grafted group's O–H and loses NMe₂ as HNMe₂", "what_changes": "the rest of the precursor", "about": "These values are gathered from the members' own records, and the series may have further members that aren't given here. A pair of members is compared in the methods that have both. The methods disagree on it if two put it in opposite orders, each by more than any stated margin, and it's otherwise too close to tell if one is within that margin. Signs are counted likewise. A percentage is null where the mean size is within the margin. Agreement between methods doesn't show that they're right.", "quantities": [{"quantity": "the barrier from the lowest earlier minimum on the surface to the saddle, in eV", "methods_and_checks": ["Plane-wave PAW DFT on slabs in VASP 6.6.1, with no zero-point terms. A learned potential proposed the structures, r²SCAN+rVV10 converged them, and any other method is a single point on those. This sort of step missed our check against measurements. Against 4 measured apparent activation energies, of silanes with silica's OH and of water with Al–CH₃, with zero-point terms added, r²SCAN+rVV10 was off by 0.27 eV on average (31% of their mean size), and too low in 2. On the same structures the error was 0.26 eV (30%) in HSE06-D3(BJ), 0.28 eV (33%) in rev-vdW-DF2, 0.48 eV (56%) in RPBE. Of 5 differences over 0.3 eV between those cases, r²SCAN+rVV10 had the right sign in 3, and was off by 0.45 eV (55%) on average. One reference was measured in supercritical CO₂, and one is our slope through two measured rates. No barrier of a metal precursor, or on a nitride, was checked. As a rough test of energies, one molecule's ligand exchanges in r²SCAN+rVV10 released this share of a whole cycle's measured heat, which includes the film's condensation: 72% for Al₂O₃. These checks, and any counts of repeated searches, are from calculations in our DFT code, another code. On our DFT code's structures for 81 cases, VASP's barriers and energies differed from that code's by a mean 0.016 eV in r²SCAN+rVV10 (1.4% of their mean size), by 0.009 eV or less in HSE06-D3(BJ) and RPBE (under 1%), and by 0.031 eV in rev-vdW-DF2 (3%). In the 38 quickest of 64 cases that were repeated whole, r²SCAN+rVV10's values differed by a median 0.013 eV (1%). But three of those searches ended with another path or site, and had values up to fourfold, or 1.5 eV, apart. RPBE has no dispersion term, so can put a state that dispersion binds, as it does a large adsorbed molecule, far too high. The methods' agreement is therefore also counted without it. A value “on a cluster” is a hybrid's on the slab, corrected to the named method on a cluster that is cut from it, and so isn't independent of that hybrid's."], "members": [{"member": "SiH(NMe₂)₃", "note": "Its own record lists a doubt. It counts from a metastable hydroxide, unlike some other steps on grafted hydroxides, so a difference from those can be that of their forms.", "r²SCAN+rVV10": 0.86, "HSE06-D3(BJ)": 0.94, "rev-vdW-DF2": 0.79, "RPBE": 1.04, "ωB97M-V on a cluster": 0.95}, {"member": "SiMe₃(NMe₂)", "note": "Its own record lists a doubt. It counts from the gas bound at another site. It counts from a metastable hydroxide, unlike some other steps on grafted hydroxides, so a difference from those can be that of their forms. In such a lowest product the bridging O usually keeps an H, and the graft can gain a further bond to the surface, which the value includes.", "r²SCAN+rVV10": 1.3, "HSE06-D3(BJ)": 1.38, "rev-vdW-DF2": 1.22, "RPBE": 1.3, "ωB97M-V on a cluster": 1.41}], "agreement": {"margin": 0.03, "all methods but RPBE and ωB97M-V on a cluster": {"on_each_member's_sign": {"agree": 2, "disagree": 0}, "on_each_pair's_order": {"agree": 1, "disagree": 0}}, "all methods": {"on_each_member's_sign": {"agree": 2, "disagree": 0}, "on_each_pair's_order": {"agree": 1, "disagree": 0}}, "HSE06-D3(BJ) against r²SCAN+rVV10": {"on_each_member's_sign": {"agree": 2, "disagree": 0}, "on_each_pair's_order": {"agree": 1, "disagree": 0}, "mean_difference": 0.08, "mean_absolute_difference_as_percent_of_the_mean_size": 7.4, "mean_absolute_difference_in_changes_between_members_as_percent_of_their_mean_size": 0.0}, "rev-vdW-DF2 against r²SCAN+rVV10": {"on_each_member's_sign": {"agree": 2, "disagree": 0}, "on_each_pair's_order": {"agree": 1, "disagree": 0}, "mean_difference": -0.075, "mean_absolute_difference_as_percent_of_the_mean_size": 6.9, "mean_absolute_difference_in_changes_between_members_as_percent_of_their_mean_size": 2.3}, "RPBE against r²SCAN+rVV10": {"on_each_member's_sign": {"agree": 2, "disagree": 0}, "on_each_pair's_order": {"agree": 1, "disagree": 0}, "mean_difference": 0.09, "mean_absolute_difference_as_percent_of_the_mean_size": 8.3, "mean_absolute_difference_in_changes_between_members_as_percent_of_their_mean_size": 40.9}, "ωB97M-V on a cluster against r²SCAN+rVV10": {"on_each_member's_sign": {"agree": 2, "disagree": 0}, "on_each_pair's_order": {"agree": 1, "disagree": 0}, "mean_difference": 0.1, "mean_absolute_difference_as_percent_of_the_mean_size": 9.3, "mean_absolute_difference_in_changes_between_members_as_percent_of_their_mean_size": 4.5}}}, {"quantity": "the largest rise on the whole way from the reactants to the products, any desorption included, in eV", "methods_and_checks": ["Plane-wave PAW DFT on slabs in VASP 6.6.1, with no zero-point terms. A learned potential proposed the structures, r²SCAN+rVV10 converged them, and any other method is a single point on those. This sort of step missed our check against measurements. Against 4 measured apparent activation energies, of silanes with silica's OH and of water with Al–CH₃, with zero-point terms added, r²SCAN+rVV10 was off by 0.27 eV on average (31% of their mean size), and too low in 2. On the same structures the error was 0.26 eV (30%) in HSE06-D3(BJ), 0.28 eV (33%) in rev-vdW-DF2, 0.48 eV (56%) in RPBE. Of 5 differences over 0.3 eV between those cases, r²SCAN+rVV10 had the right sign in 3, and was off by 0.45 eV (55%) on average. One reference was measured in supercritical CO₂, and one is our slope through two measured rates. No barrier of a metal precursor, or on a nitride, was checked. As a rough test of energies, one molecule's ligand exchanges in r²SCAN+rVV10 released this share of a whole cycle's measured heat, which includes the film's condensation: 72% for Al₂O₃. These checks, and any counts of repeated searches, are from calculations in our DFT code, another code. On our DFT code's structures for 81 cases, VASP's barriers and energies differed from that code's by a mean 0.016 eV in r²SCAN+rVV10 (1.4% of their mean size), by 0.009 eV or less in HSE06-D3(BJ) and RPBE (under 1%), and by 0.031 eV in rev-vdW-DF2 (3%). In the 38 quickest of 64 cases that were repeated whole, r²SCAN+rVV10's values differed by a median 0.013 eV (1%). But three of those searches ended with another path or site, and had values up to fourfold, or 1.5 eV, apart. RPBE has no dispersion term, so can put a state that dispersion binds, as it does a large adsorbed molecule, far too high. The methods' agreement is therefore also counted without it. A value “on a cluster” is a hybrid's on the slab, corrected to the named method on a cluster that is cut from it, and so isn't independent of that hybrid's."], "members": [{"member": "SiH(NMe₂)₃", "note": "Its own record lists a doubt. It counts from a metastable hydroxide, unlike some other steps on grafted hydroxides, so a difference from those can be that of their forms.", "r²SCAN+rVV10": 0.86, "HSE06-D3(BJ)": 0.94, "rev-vdW-DF2": 0.79, "RPBE": 1.04, "ωB97M-V on a cluster": 0.95}, {"member": "SiMe₃(NMe₂)", "note": "Its own record lists a doubt. It counts from the gas bound at another site. It counts from a metastable hydroxide, unlike some other steps on grafted hydroxides, so a difference from those can be that of their forms. In such a lowest product the bridging O usually keeps an H, and the graft can gain a further bond to the surface, which the value includes.", "r²SCAN+rVV10": 1.3, "HSE06-D3(BJ)": 1.38, "rev-vdW-DF2": 1.22, "RPBE": 1.3, "ωB97M-V on a cluster": 1.41}], "agreement": {"margin": 0.03, "all methods but RPBE and ωB97M-V on a cluster": {"on_each_member's_sign": {"agree": 2, "disagree": 0}, "on_each_pair's_order": {"agree": 1, "disagree": 0}}, "all methods": {"on_each_member's_sign": {"agree": 2, "disagree": 0}, "on_each_pair's_order": {"agree": 1, "disagree": 0}}, "HSE06-D3(BJ) against r²SCAN+rVV10": {"on_each_member's_sign": {"agree": 2, "disagree": 0}, "on_each_pair's_order": {"agree": 1, "disagree": 0}, "mean_difference": 0.08, "mean_absolute_difference_as_percent_of_the_mean_size": 7.4, "mean_absolute_difference_in_changes_between_members_as_percent_of_their_mean_size": 0.0}, "rev-vdW-DF2 against r²SCAN+rVV10": {"on_each_member's_sign": {"agree": 2, "disagree": 0}, "on_each_pair's_order": {"agree": 1, "disagree": 0}, "mean_difference": -0.075, "mean_absolute_difference_as_percent_of_the_mean_size": 6.9, "mean_absolute_difference_in_changes_between_members_as_percent_of_their_mean_size": 2.3}, "RPBE against r²SCAN+rVV10": {"on_each_member's_sign": {"agree": 2, "disagree": 0}, "on_each_pair's_order": {"agree": 1, "disagree": 0}, "mean_difference": 0.09, "mean_absolute_difference_as_percent_of_the_mean_size": 8.3, "mean_absolute_difference_in_changes_between_members_as_percent_of_their_mean_size": 40.9}, "ωB97M-V on a cluster against r²SCAN+rVV10": {"on_each_member's_sign": {"agree": 2, "disagree": 0}, "on_each_pair's_order": {"agree": 1, "disagree": 0}, "mean_difference": 0.1, "mean_absolute_difference_as_percent_of_the_mean_size": 9.3, "mean_absolute_difference_in_changes_between_members_as_percent_of_their_mean_size": 4.5}}}, {"quantity": "the saddle's energy from the gas, in eV", "methods_and_checks": ["Plane-wave PAW DFT on slabs in VASP 6.6.1, with no zero-point terms. A learned potential proposed the structures, r²SCAN+rVV10 converged them, and any other method is a single point on those. This sort of step missed our check against measurements. Against 4 measured apparent activation energies, of silanes with silica's OH and of water with Al–CH₃, with zero-point terms added, r²SCAN+rVV10 was off by 0.27 eV on average (31% of their mean size), and too low in 2. On the same structures the error was 0.26 eV (30%) in HSE06-D3(BJ), 0.28 eV (33%) in rev-vdW-DF2, 0.48 eV (56%) in RPBE. Of 5 differences over 0.3 eV between those cases, r²SCAN+rVV10 had the right sign in 3, and was off by 0.45 eV (55%) on average. One reference was measured in supercritical CO₂, and one is our slope through two measured rates. No barrier of a metal precursor, or on a nitride, was checked. As a rough test of energies, one molecule's ligand exchanges in r²SCAN+rVV10 released this share of a whole cycle's measured heat, which includes the film's condensation: 72% for Al₂O₃. These checks, and any counts of repeated searches, are from calculations in our DFT code, another code. On our DFT code's structures for 81 cases, VASP's barriers and energies differed from that code's by a mean 0.016 eV in r²SCAN+rVV10 (1.4% of their mean size), by 0.009 eV or less in HSE06-D3(BJ) and RPBE (under 1%), and by 0.031 eV in rev-vdW-DF2 (3%). In the 38 quickest of 64 cases that were repeated whole, r²SCAN+rVV10's values differed by a median 0.013 eV (1%). But three of those searches ended with another path or site, and had values up to fourfold, or 1.5 eV, apart. RPBE has no dispersion term, so can put a state that dispersion binds, as it does a large adsorbed molecule, far too high. The methods' agreement is therefore also counted without it. A value “on a cluster” is a hybrid's on the slab, corrected to the named method on a cluster that is cut from it, and so isn't independent of that hybrid's."], "members": [{"member": "SiH(NMe₂)₃", "note": "Its own record lists a doubt. It counts from a metastable hydroxide, unlike some other steps on grafted hydroxides, so a difference from those can be that of their forms.", "r²SCAN+rVV10": -0.44, "HSE06-D3(BJ)": -0.35, "rev-vdW-DF2": -0.42, "RPBE": 0.95, "ωB97M-V on a cluster": -0.37}, {"member": "SiMe₃(NMe₂)", "note": "Its own record lists a doubt. It counts from a metastable hydroxide, unlike some other steps on grafted hydroxides, so a difference from those can be that of their forms. In such a lowest product the bridging O usually keeps an H, and the graft can gain a further bond to the surface, which the value includes.", "r²SCAN+rVV10": -0.15, "HSE06-D3(BJ)": -0.05, "rev-vdW-DF2": -0.11, "RPBE": 0.99, "ωB97M-V on a cluster": -0.06}], "agreement": {"margin": 0.03, "all methods but RPBE and ωB97M-V on a cluster": {"on_each_member's_sign": {"agree": 2, "disagree": 0}, "on_each_pair's_order": {"agree": 1, "disagree": 0}}, "all methods": {"on_each_member's_sign": {"agree": 0, "disagree": 2}, "on_each_pair's_order": {"agree": 1, "disagree": 0}}, "HSE06-D3(BJ) against r²SCAN+rVV10": {"on_each_member's_sign": {"agree": 2, "disagree": 0}, "on_each_pair's_order": {"agree": 1, "disagree": 0}, "mean_difference": 0.095, "mean_absolute_difference_as_percent_of_the_mean_size": 32.2, "mean_absolute_difference_in_changes_between_members_as_percent_of_their_mean_size": 3.4}, "rev-vdW-DF2 against r²SCAN+rVV10": {"on_each_member's_sign": {"agree": 2, "disagree": 0}, "on_each_pair's_order": {"agree": 1, "disagree": 0}, "mean_difference": 0.03, "mean_absolute_difference_as_percent_of_the_mean_size": 10.2, "mean_absolute_difference_in_changes_between_members_as_percent_of_their_mean_size": 6.9}, "RPBE against r²SCAN+rVV10": {"on_each_member's_sign": {"agree": 0, "disagree": 2}, "on_each_pair's_order": {"agree": 1, "disagree": 0}, "mean_difference": 1.26, "mean_absolute_difference_as_percent_of_the_mean_size": 428.8, "mean_absolute_difference_in_changes_between_members_as_percent_of_their_mean_size": 86.2}, "ωB97M-V on a cluster against r²SCAN+rVV10": {"on_each_member's_sign": {"agree": 2, "disagree": 0}, "on_each_pair's_order": {"agree": 1, "disagree": 0}, "mean_difference": 0.08, "mean_absolute_difference_as_percent_of_the_mean_size": 27.1, "mean_absolute_difference_in_changes_between_members_as_percent_of_their_mean_size": 6.9}}}, {"quantity": "the adsorption energy, in eV", "methods_and_checks": ["Plane-wave PAW DFT on slabs in VASP 6.6.1, with no zero-point terms. A learned potential proposed the structures, r²SCAN+rVV10 converged them, and any other method is a single point on those. This sort of step missed our check against measurements. Against 4 measured apparent activation energies, of silanes with silica's OH and of water with Al–CH₃, with zero-point terms added, r²SCAN+rVV10 was off by 0.27 eV on average (31% of their mean size), and too low in 2. On the same structures the error was 0.26 eV (30%) in HSE06-D3(BJ), 0.28 eV (33%) in rev-vdW-DF2, 0.48 eV (56%) in RPBE. Of 5 differences over 0.3 eV between those cases, r²SCAN+rVV10 had the right sign in 3, and was off by 0.45 eV (55%) on average. One reference was measured in supercritical CO₂, and one is our slope through two measured rates. No barrier of a metal precursor, or on a nitride, was checked. As a rough test of energies, one molecule's ligand exchanges in r²SCAN+rVV10 released this share of a whole cycle's measured heat, which includes the film's condensation: 72% for Al₂O₃. These checks, and any counts of repeated searches, are from calculations in our DFT code, another code. On our DFT code's structures for 81 cases, VASP's barriers and energies differed from that code's by a mean 0.016 eV in r²SCAN+rVV10 (1.4% of their mean size), by 0.009 eV or less in HSE06-D3(BJ) and RPBE (under 1%), and by 0.031 eV in rev-vdW-DF2 (3%). In the 38 quickest of 64 cases that were repeated whole, r²SCAN+rVV10's values differed by a median 0.013 eV (1%). But three of those searches ended with another path or site, and had values up to fourfold, or 1.5 eV, apart. RPBE has no dispersion term, so can put a state that dispersion binds, as it does a large adsorbed molecule, far too high. The methods' agreement is therefore also counted without it. A value “on a cluster” is a hybrid's on the slab, corrected to the named method on a cluster that is cut from it, and so isn't independent of that hybrid's."], "members": [{"member": "SiH(NMe₂)₃", "note": "Its own record lists a doubt. In its adsorbed state a bond of the surface's own has already changed. It counts from a metastable hydroxide, unlike some other steps on grafted hydroxides, so a difference from those can be that of their forms.", "r²SCAN+rVV10": -1.3, "HSE06-D3(BJ)": -1.29, "rev-vdW-DF2": -1.21, "RPBE": -0.08, "ωB97M-V on a cluster": -1.31}, {"member": "SiMe₃(NMe₂)", "note": "Its own record lists a doubt. In its adsorbed state a bond of the surface's own has already changed. It counts from a metastable hydroxide, unlike some other steps on grafted hydroxides, so a difference from those can be that of their forms. In such a lowest product the bridging O usually keeps an H, and the graft can gain a further bond to the surface, which the value includes.", "r²SCAN+rVV10": -1.45, "HSE06-D3(BJ)": -1.43, "rev-vdW-DF2": -1.33, "RPBE": -0.31, "ωB97M-V on a cluster": -1.47}], "agreement": {"margin": 0.03, "all methods but RPBE and ωB97M-V on a cluster": {"on_each_member's_sign": {"agree": 2, "disagree": 0}, "on_each_pair's_order": {"agree": 1, "disagree": 0}}, "all methods": {"on_each_member's_sign": {"agree": 2, "disagree": 0}, "on_each_pair's_order": {"agree": 1, "disagree": 0}}, "HSE06-D3(BJ) against r²SCAN+rVV10": {"on_each_member's_sign": {"agree": 2, "disagree": 0}, "on_each_pair's_order": {"agree": 1, "disagree": 0}, "mean_difference": 0.015, "mean_absolute_difference_as_percent_of_the_mean_size": 1.1, "mean_absolute_difference_in_changes_between_members_as_percent_of_their_mean_size": 6.7}, "rev-vdW-DF2 against r²SCAN+rVV10": {"on_each_member's_sign": {"agree": 2, "disagree": 0}, "on_each_pair's_order": {"agree": 1, "disagree": 0}, "mean_difference": 0.105, "mean_absolute_difference_as_percent_of_the_mean_size": 7.6, "mean_absolute_difference_in_changes_between_members_as_percent_of_their_mean_size": 20.0}, "RPBE against r²SCAN+rVV10": {"on_each_member's_sign": {"agree": 2, "disagree": 0}, "on_each_pair's_order": {"agree": 1, "disagree": 0}, "mean_difference": 1.18, "mean_absolute_difference_as_percent_of_the_mean_size": 85.8, "mean_absolute_difference_in_changes_between_members_as_percent_of_their_mean_size": 53.3}, "ωB97M-V on a cluster against r²SCAN+rVV10": {"on_each_member's_sign": {"agree": 2, "disagree": 0}, "on_each_pair's_order": {"agree": 1, "disagree": 0}, "mean_difference": -0.015, "mean_absolute_difference_as_percent_of_the_mean_size": 1.1, "mean_absolute_difference_in_changes_between_members_as_percent_of_their_mean_size": 6.7}}}, {"quantity": "the reaction energy, in eV", "methods_and_checks": ["Plane-wave PAW DFT on slabs in VASP 6.6.1, with no zero-point terms. A learned potential proposed the structures, r²SCAN+rVV10 converged them, and any other method is a single point on those. This sort of step missed our check against measurements. Against 4 measured apparent activation energies, of silanes with silica's OH and of water with Al–CH₃, with zero-point terms added, r²SCAN+rVV10 was off by 0.27 eV on average (31% of their mean size), and too low in 2. On the same structures the error was 0.26 eV (30%) in HSE06-D3(BJ), 0.28 eV (33%) in rev-vdW-DF2, 0.48 eV (56%) in RPBE. Of 5 differences over 0.3 eV between those cases, r²SCAN+rVV10 had the right sign in 3, and was off by 0.45 eV (55%) on average. One reference was measured in supercritical CO₂, and one is our slope through two measured rates. No barrier of a metal precursor, or on a nitride, was checked. As a rough test of energies, one molecule's ligand exchanges in r²SCAN+rVV10 released this share of a whole cycle's measured heat, which includes the film's condensation: 72% for Al₂O₃. These checks, and any counts of repeated searches, are from calculations in our DFT code, another code. On our DFT code's structures for 81 cases, VASP's barriers and energies differed from that code's by a mean 0.016 eV in r²SCAN+rVV10 (1.4% of their mean size), by 0.009 eV or less in HSE06-D3(BJ) and RPBE (under 1%), and by 0.031 eV in rev-vdW-DF2 (3%). In the 38 quickest of 64 cases that were repeated whole, r²SCAN+rVV10's values differed by a median 0.013 eV (1%). But three of those searches ended with another path or site, and had values up to fourfold, or 1.5 eV, apart. RPBE has no dispersion term, so can put a state that dispersion binds, as it does a large adsorbed molecule, far too high. The methods' agreement is therefore also counted without it. A value “on a cluster” is a hybrid's on the slab, corrected to the named method on a cluster that is cut from it, and so isn't independent of that hybrid's."], "members": [{"member": "SiH(NMe₂)₃", "note": "Its own record lists a doubt. In RPBE another of its products lies lower. It counts from a metastable hydroxide, unlike some other steps on grafted hydroxides, so a difference from those can be that of their forms.", "r²SCAN+rVV10": -1.35, "HSE06-D3(BJ)": -1.34, "rev-vdW-DF2": -1.27, "RPBE": -0.71}, {"member": "SiMe₃(NMe₂)", "note": "Its own record lists a doubt. It counts from a metastable hydroxide, unlike some other steps on grafted hydroxides, so a difference from those can be that of their forms. In such a lowest product the bridging O usually keeps an H, and the graft can gain a further bond to the surface, which the value includes.", "r²SCAN+rVV10": -1.26, "HSE06-D3(BJ)": -1.29, "rev-vdW-DF2": -1.2, "RPBE": -0.85}], "agreement": {"margin": 0.03, "all methods but RPBE": {"on_each_member's_sign": {"agree": 2, "disagree": 0}, "on_each_pair's_order": {"agree": 1, "disagree": 0}}, "all methods": {"on_each_member's_sign": {"agree": 2, "disagree": 0}, "on_each_pair's_order": {"agree": 0, "disagree": 1}}, "HSE06-D3(BJ) against r²SCAN+rVV10": {"on_each_member's_sign": {"agree": 2, "disagree": 0}, "on_each_pair's_order": {"agree": 1, "disagree": 0}, "mean_difference": -0.01, "mean_absolute_difference_as_percent_of_the_mean_size": 1.5, "mean_absolute_difference_in_changes_between_members_as_percent_of_their_mean_size": 44.4}, "rev-vdW-DF2 against r²SCAN+rVV10": {"on_each_member's_sign": {"agree": 2, "disagree": 0}, "on_each_pair's_order": {"agree": 1, "disagree": 0}, "mean_difference": 0.07, "mean_absolute_difference_as_percent_of_the_mean_size": 5.4, "mean_absolute_difference_in_changes_between_members_as_percent_of_their_mean_size": 22.2}, "RPBE against r²SCAN+rVV10": {"on_each_member's_sign": {"agree": 2, "disagree": 0}, "on_each_pair's_order": {"agree": 0, "disagree": 1}, "mean_difference": 0.525, "mean_absolute_difference_as_percent_of_the_mean_size": 40.2, "mean_absolute_difference_in_changes_between_members_as_percent_of_their_mean_size": 255.6}}}]}